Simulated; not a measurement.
{"formula": "Sr2V2OF10", "space_group": "Cmce", "property": "Bader charges", "method": {"name": "r²SCAN+U (U = 1 eV on V), with Bader's analysis of the density", "program": "our DFT code", "known_error": "In our tests on over 100 crystals, our DFT code's and VASP's mean charges of an element differed by 0.01 e in the median, and by about 0.3 e at most, in perchlorates, where our DFT code's match a calculation with all the electrons."}, "notes": ["Sites are numbered by element in the order of the structure's list, and are given only where an element's atoms differ by 0.05 e or more.", "A Bader charge is not an oxidation state: in a salt it's usually smaller, and in an alloy it also counts how the atoms share the space.", "Our own script averages the atoms' charges, and gives any maximum of the density on a bond between two like atoms of a non-metal or metalloid to those atoms.", "Electrons between the atoms, as in an electride, count as an atom's unless the density has a maximum there.", "The remaining notes are on the crystal's structure and ground state.", "r²SCAN+U can choose the wrong magnetic order, or give one to a crystal that really has none.", "A U can give moments to a compound with one d electron that really has none, as it does the metal SrVO₃, and VO₂, whose ions really pair."], "caution": "The crystal's structure or ground state is in some doubt; see the notes after the results.", "values": {"mean_charges_e": {"Sr": 1.75, "V": 2.32, "O": -0.65, "F": -0.75}, "charges_of_unlike_sites_e": {"F1": -0.72, "F2": -0.76, "F3": -0.76, "F4": -0.84, "F5": -0.71, "F6": -0.76, "F7": -0.74}, "mean_basin_volumes_Å3": {"Sr": 16.1, "V": 7.0, "O": 16.7, "F": 14.1}}, "structure": {"cell": {"a": 7.734, "b": 19.839, "c": 10.673}, "sites": [["Sr", "8e", 0.25, 0.217, 0.25], ["Sr", "8f", 0, 0.1187, 0.5423], ["V", "8e", 0.25, 0.0308, 0.25], ["V", "8f", 0, 0.1714, 0.9315], ["O", "8f", 0, 0.0936, 0.9472], ["F", "8f", 0, 0.0331, 0.2061], ["F", "8f", 0, 0.1799, 0.7532], ["F", "8f", 0, 0.1997, 0.1021], ["F", "8f", 0, 0.2173, 0.3933], ["F", "16g", 0.1929, 0.0324, 0.6313], ["F", "16g", 0.2031, 0.1033, 0.3624], ["F", "16g", 0.2376, 0.19, 0.9208]], "relaxed_in": "r²SCAN+U (U = 1 eV on V)", "starting_structure": "a calculated one from the Materials Project"}, "ground_state": {"method": "r²SCAN+U", "program": "our DFT code", "energy_above_hull_meV_per_atom": 8, "magnetic_order": "ferromagnetic", "kind_of_order_is_decided_in_this_method": false}, "notes_on_the_results": {"notes": ["The remaining notes are on the crystal's structure and ground state.", "The magnetic order is undecided, since the lowest states are too close to rank with confidence.", "The ground state's Fermi level lies about 0.8 eV above a gap of about 2.3 eV, with 8 electrons between them for every 60 atoms, and about 0.2 eV below a gap of about 1.0 eV, with 4 holes between them for every 60 atoms.", "The crystal comes out as a metal with its U, which suits insulators: a U favours moments, and an order of charges or orbitals that would open a gap can be missed."]}, "run_times": {"this_property": ["Our DFT code, r²SCAN+U single point with Bader charges (60 atoms, 144 k-points, spin-polarised): 7.9 min on 16 vCPUs (AMD EPYC)."]}}